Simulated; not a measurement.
{"formula": "Cs2BeHfS4", "space_group": "Fddd", "property": "orbital make-up of the electronic states", "method": {"name": "r²SCAN+rVV10, with Löwdin's projections of the states", "program": "our DFT code", "known_error": "In our tests on 61 crystals, our DFT code and VASP agreed within 0.05 eV on a centre and 1 point on a share nine times in ten, but another choice of orbitals often changes a share by 10 to 60% of itself, and typically moves a centre by 0.1 eV, or by 0.3 for an early metal's d and 0.7 for a metal's p."}, "notes": ["Our DFT code projects the states on free atoms' orbitals, made orthogonal by Löwdin's method, and our own script averages over energy, so counts and shares are approximate.", "A shell's centre is the mean energy of the middle 80% of its filled states, over all its element's atoms, and its marks are the means around their 10% and 90% points. Its count includes its share of the bonds, so a formally empty shell has one too.", "Energies are from the valence-band top, and states are counted down to −17 eV. A shell may have gaps between its marks, so its centre is a mean and needn't be a level. Weight in a distant band can pull a mark far out, and the centre too.", "The shares of the highest filled and the lowest empty state are means over any states that are degenerate with them. Those within 0.3 eV can differ, since a flatter band nearby can outweigh that state.", "The rest of the states lies in shells that aren't named, such as most elements' outer s, or in no orbital, as between the atoms. At the lowest empty state it is so large that the named shells are a poor description. Most metals' empty p shells aren't projected on, so their neighbours' counts and shares take in part of that weight.", "The empty d shell of Cs isn't projected on, so the other atoms' shares take in part of that weight.", "These states are calculated without spin–orbit coupling, which would split Cs 5p and Hf 5d.", "The remaining notes are on the crystal's structure and ground state.", "The gap in r²SCAN+rVV10 is typically 20 to 30% too narrow, by our tests."], "structure": {"origin_choice": 2, "cell": {"a": 5.661, "b": 13.914, "c": 24.891}, "sites": [["Cs", "16g", 0.125, 0.125, 0.449], ["Be", "8a", 0.125, 0.125, 0.125], ["Hf", "8b", 0.125, 0.125, 0.625], ["S", "32h", 0.099, 0.2849, 0.325]], "relaxed_in": "r²SCAN+rVV10", "starting_structure": "a calculated one from the Alexandria database"}, "values": {"filled_shells": {"Cs 5p": {"electrons_per_atom": 6.0, "centre_eV": -7.62, "lower_mark_eV": -7.8, "upper_mark_eV": -7.5}, "Hf 5d": {"electrons_per_atom": 2.8, "centre_eV": null, "lower_mark_eV": null, "upper_mark_eV": -1.2}, "S 3p": {"electrons_per_atom": 4.7, "centre_eV": -1.61, "lower_mark_eV": -3.2, "upper_mark_eV": -0.5}}, "shares_within_0.3_eV_of_the_valence_band_top_percent": {"S 3p": 97, "Hf 5d": 1, "the rest": 2}, "shares_within_0.3_eV_of_the_conduction_band_bottom_percent": {"Hf 5d": 47, "S 3p": 18, "the rest": 35}, "shares_of_the_highest_filled_state_percent": {"S 3p": 98, "the rest": 2}, "shares_of_the_lowest_empty_state_percent": {"Hf 5d": 40, "S 3p": 21, "the rest": 40}}, "ground_state": {"method": "r²SCAN+rVV10", "program": "our DFT code", "energy_above_hull_meV_per_atom": 85, "magnetic_order": "none"}, "notes_on_the_results": {"notes": ["Part of Hf 5d lies far down, among the s bands, which pull its lower mark down to −10.1 eV, and can pull its centre too, which comes out at −2.68 eV, so neither is given as a value.", "The highest energy at which Cs 5p holds most of the states is −7.45 eV, and the next band begins 3.40 eV above that."]}, "run_times": {"this_property": ["Our DFT code, r²SCAN+rVV10 single point with density of states (16 atoms, 5×5×5 k-mesh, 11×11×11 k-mesh for the density of states): 1.9 min on 16 vCPUs (Intel Xeon)."]}}